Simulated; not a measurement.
{"formula": "SrAgAuGa2", "space_group": "Imm2", "property": "Mössbauer parameters", "of": {"nucleus": "197Au"}, "method": {"name": "r²SCAN", "program": "dft", "known_error": "Those of linear gold(I) were 11 to 38% too small, and those of square-planar gold(III) up to 1.9 mm/s off, most of all where the measured one is near zero."}, "notes": ["Spin–orbit coupling is left out, which can move the gradients at and beside Au. In our tests it moved some heavy elements' by next to nothing, and Bi's in Bi₂Se₃ by over half.", "The line was fitted to shifts from −1.47 to +2.45 mm/s, so one outside that range may be further off."], "values": {"sites": {"Au": {"isomer_shift_mm_per_s": null, "quadrupole_splitting_mm_per_s": 2.18, "Vzz_1e21_V_per_m2": 20.4, "asymmetry": 0.2, "Vzz_axis": "along a"}}}, "structure": {"cell": {"a": 4.448, "b": 4.531, "c": 10.824}, "sites": [["Sr", "2a", 0, 0, 0], ["Ag", "2b", 0, 0.5, 0.2614], ["Au", "2a", 0, 0, 0.6078], ["Ga", "2a", 0, 0, 0.3731], ["Ga", "2b", 0, 0.5, 0.7435]], "relaxed_in": "r²SCAN", "starting_structure": "a calculated one from the Alexandria database"}, "ground_state": {"method": "r²SCAN", "program": "dft", "energy_above_hull_meV_per_atom": 27, "magnetic_order": "none"}, "notes_on_the_results": {"notes": ["The parameters are for atoms at rest. Velocities are for the γ ray of 77.3 keV. The splitting has the sign of eQVzz, for the ground level's tabulated quadrupole moment Q of +547 mb (Stone, IAEA, INDC(NDS)-0833, 2021).", "At Au the isomer shift comes out as +4.55 mm/s.", "By Löwdin's projections in the DFT code, Au's d orbitals hold 9.65 electrons, and dxy + dx²−y² − (dxz + dyz)/2 − dz² is −0.05, with z along the axis of Vzz. These counts move charge from anions to cations, so they compare only between sites with like neighbours, and to about 0.03 electron. A positive imbalance makes Vzz more positive, but uneven p orbitals, which aren't counted, often outweigh it.", "The isomer shift is against a source in Pt, from the density at the nucleus by a straight line that is fitted to the measured shifts of 12 sites. It misses those by nearly a fifth of their range, so the shift isn't given as a value."]}, "run_times": {"this_property": ["r²SCAN single point with electric field gradients (5 atoms, 3,888 k-points): 1.7 min on 4 vCPUs (Intel Xeon).", "r²SCAN single point with electric field gradients on a coarser k-mesh as a check (5 atoms, 1,600 k-points): 58 s on 4 vCPUs (Intel Xeon).", "r²SCAN single point (5 atoms, 864 k-points): 32 s on 4 vCPUs (AMD EPYC).", "Together these used 13 vCPU-minutes."]}}